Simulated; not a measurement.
{"formula": "Ba2Co(OH)6", "space_group": "P2_1/c", "property": "electric field gradients and quadrupole couplings", "method": {"name": "r²SCAN+U (U = 2.3 eV on Co)", "program": "dft", "known_error": "In our tests on 74 crystals, none a known magnet or with a U, 83 quadrupole couplings lay typically 10% from the measured ones, but small ones can be far off, and in four salts with nearly degenerate d orbitals Fe's Mössbauer splittings were mostly 1.6 to 3 times too large."}, "notes": ["The gradients are for atoms at rest. Vzz is the tensor's principal value of largest size. A coupling is the size of eQVzz/h, for the isotope's tabulated quadrupole moment Q (Stone, IAEA, INDC(NDS)-0833, 2021). A site's number counts its element's sites in the structure's order.", "The gradients are those of the magnetic state, whose order, uneven filling of the orbitals or slight distortion can give a site a gradient or an asymmetry that the structure's symmetry forbids. Where it makes a site's atoms differ, the largest is given. An NQR line leaves out the hyperfine field of that order, which would split it.", "Our tests had no ²H. Where water or a CH₃, NH₃ or NH₄ group turns, a measured coupling is an average, and can be far smaller.", "The remaining notes are on the crystal's structure and ground state.", "In our tests on oxides, the gap in r²SCAN with a U missed measured ones by 0.5 eV on average, and was about as often too wide as too narrow.", "r²SCAN+U can choose the wrong magnetic order, or give one to a crystal that really has none."], "caution": "The crystal's structure or ground state is in some doubt; see the notes after the results.", "values": {"sites": {"Ba": {"Vzz_1e21_V_per_m2": 5.77, "asymmetry": 0.57, "isotope": "137Ba", "quadrupole_coupling_size_MHz": 32.9, "highest_NQR_line_MHz": 17.3}, "Co": {"Vzz_1e21_V_per_m2": 10.1, "asymmetry": 0.16, "Vzz_axis": "at 64° to its shortest bond (to O)", "isotope": "59Co", "quadrupole_coupling_size_MHz": 103, "highest_NQR_line_MHz": 22.0}, "O1": {"Vzz_1e21_V_per_m2": 12.5, "asymmetry": 0.28, "isotope": "17O", "quadrupole_coupling_size_MHz": 7.71, "highest_NQR_line_MHz": 2.28}, "O2": {"Vzz_1e21_V_per_m2": 12.7, "asymmetry": 0.21, "isotope": "17O", "quadrupole_coupling_size_MHz": 7.84, "highest_NQR_line_MHz": 2.33}, "O3": {"Vzz_1e21_V_per_m2": 12.4, "asymmetry": 0.26, "isotope": "17O", "quadrupole_coupling_size_MHz": 7.68, "highest_NQR_line_MHz": 2.27}, "H1": {"Vzz_1e21_V_per_m2": 4.28, "asymmetry": 0.0, "isotope": "2H", "quadrupole_coupling_size_MHz": 0.296, "highest_NQR_line_MHz": 0.222}, "H2": {"Vzz_1e21_V_per_m2": 4.18, "asymmetry": 0.03, "isotope": "2H", "quadrupole_coupling_size_MHz": 0.289, "highest_NQR_line_MHz": 0.219}, "H3": {"Vzz_1e21_V_per_m2": 4.31, "asymmetry": 0.0, "isotope": "2H", "quadrupole_coupling_size_MHz": 0.298, "highest_NQR_line_MHz": 0.223}}}, "structure": {"cell": {"a": 5.984, "b": 6.295, "c": 10.349, "beta": 124.94}, "sites": [["Ba", "4e", 0.2694, 0.0602, 0.7474], ["Co", "2a", 0, 0, 0], ["O", "4e", 0.1645, 0.0137, 0.2433], ["O", "4e", 0.2184, 0.7263, 0.0352], ["O", "4e", 0.3499, 0.2111, 0.0425], ["H", "4e", 0.2739, 0.1733, 0.4675], ["H", "4e", 0.3217, 0.5753, 0.8114], ["H", "4e", 0.3106, 0.7219, 0.9832]], "relaxed_in": "r²SCAN+U (U = 2.3 eV on Co)", "starting_structure": "a measured one from the Crystallography Open Database"}, "ground_state": {"method": "r²SCAN+U", "program": "dft", "energy_above_hull_meV_per_atom": 0, "magnetic_order": "antiferromagnetic"}, "notes_on_the_results": {"notes": ["By Löwdin's projections, Co's d orbitals hold 7.22 electrons, and dxy + dx²−y² − (dxz + dyz)/2 − dz² is +0.33, with z along the axis of Vzz. These counts move charge from anions to cations, so they compare only between sites with like neighbours, and to about 0.03 electron. A positive imbalance makes Vzz more positive, but uneven p orbitals, which aren't counted, often outweigh it.", "The remaining notes are on the crystal's structure and ground state.", "The electrons with a U may settle in several states, and this is the lowest that a search found in this cell."]}, "run_times": {"this_property": ["r²SCAN+U single point with electric field gradients (30 atoms, 120 k-points, spin-polarised): 48 s on 16 vCPUs (AMD EPYC).", "r²SCAN+U single point (30 atoms, 120 k-points, spin-polarised): 78 s on 16 vCPUs (AMD EPYC).", "Together these used 34 vCPU-minutes."]}}